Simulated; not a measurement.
{"molecule": "Sb(iPr)Cl2", "what": "The cross section and rate for the ionisation of dichloro(isopropyl)antimony by electrons, with its polarisability, in the gas", "formula": "C3H7Cl2Sb", "ligands": {"iPr": "isopropyl"}, "about": "Each species is calculated as one molecule in vacuum, in its lowest form found. Molecules are chosen to fill series, and some have never been made.", "series": ["The ions of M(iPr)Cl2, in the gas", "The ions of SbCl2X, in the gas", "The ions of Sb(iPr)X2, in the gas"], "method": {"structure": "The lowest form found of the neutral, a singlet, from starts that the learned potential OrbMol-v2 proposed. It was relaxed in ωB97X-D3(BJ), in PySCF.", "cross_section": "The binary-encounter-Bethe (BEB) model of Kim and Rudd (Phys. Rev. A 50, 3954), a formula with no fitted constant, on the binding and kinetic energies of Hartree–Fock orbitals from PySCF 2.15.1. Those are in def2-TZVP. The level with the largest share (93%) of the orbital that ωB97X-D3(BJ)'s ion lacks is moved to ωB97M-V's vertical ionisation energy, as is any that lies above that, and the others keep Hartree–Fock's energies, which are often too deep. The rates depend strongly on those levels, so they're rougher than the peak. It's the total over all the ions that a collision gives, but leaves out excitation followed by autoionisation. Orbitals of like energies are listed together. Atoms beyond Ne have that basis uncontracted, and SBKJC core potentials, after Huo and Kim (Chem. Phys. Lett. 319, 576). Ionisation from those cores is left out.", "on_G₀W₀'s_levels": "The same sum, on ωB97X-D3(BJ)'s orbitals in that basis, with their binding energies from PySCF's G₀W₀ (density-fitted, by analytic continuation), and with no level moved. Each estimates a band of the photoelectron spectrum, without spin–orbit coupling, though beyond about 20 eV a real band often breaks up into satellites. Levels that DFT puts deeper than 40 eV only keep DFT's energies, and are marked so. A level's make-up is Löwdin's, in the free atoms' orbitals.", "dipole_and_polarisability": "ωB97M-V without its VV10 term, in PySCF, with all electrons in x2c-TZVPPall and diffuse functions. The polarisability is the electronic part alone, from the dipole in small static fields."}, "checks_against_measurements": ["On 13 measured peak cross sections of main-group molecules (etchants, CO2 and halides of Si, Ga, Ge and Sn), BEB on Hartree–Fock's levels is off by a mean of 1.54 Å² (20.6%), and it misses the limits that were set beforehand (20% in values, 50% in their differences, and 85% of those with the right sign). Its mean signed error is -9.8%, and its largest is 3.71 Å². Its differences between related molecules are 38% off, and 10 of the 11 that are clearly not zero have the right sign. On those 13, BEB on G₀W₀'s levels is off by 22.7%, and misses the limits too. On 7 more (alcohols, oxides of nitrogen and C2H2), which are too few to judge, the two are off by 12.5% and 20.6%, or 16.1% and 19.5% with a rough value for SiMe4.", "The rates, and the cross sections away from the peak, aren't checked.", "On 240 measured photoelectron bands up to 20 eV, of 50 small closed-shell molecules with no metal (matched in order), G₀W₀ is off by a mean of 0.24 eV (1.6%) and at most 1.0 eV, which passes the limit of 3% that was set beforehand. On 58 measured first bands of closed shells, many with heavy atoms, G₀W₀ is off by a mean of 0.15 eV (1.3%) and at most 0.5 eV, which passes the limit of 3% that was set beforehand. Radicals' aren't checked.", "On 16 measured polarisabilities (of hydrides, halides, three metallocenes and OsO4), ωB97M-V is off by a mean of 0.31 Å³ (3.6%), which passes the limit of 6% that was set beforehand, as do its trends. It had no case like this one, so this counts as unchecked."], "vertical_ionisation_energy_eV": {"ωB97M-V": 9.22, "PBE0-D3(BJ)": 9.04, "r²SCAN-D4": 8.91, "B2GP-PLYP-D3(BJ)": 9.17, "CCSD(T)": 9.26}, "Hartree–Fock_orbitals_[binding_eV,kinetic_eV,electrons]": [[9.6, 21.0, 2, "moved to the ionisation energy"], [11.8, 24.2, 2], [12.1, 24.1, 2], [12.4, 23.8, 2], [13.1, 22.7, 4], [13.7, 29.9, 4], [14.2, 22.0, 2], [15.0, 26.3, 2], [15.7, 27.3, 2], [16.4, 22.6, 2], [17.2, 25.0, 2], [19.3, 17.9, 2], [22.3, 29.5, 2], [25.7, 34.9, 2], [29.0, 21.0, 2], [29.1, 23.1, 2], [29.9, 17.6, 2], [305.9, 435.9, 6]], "BEB_cross_section_Å²": {"10 eV": 0.159, "12 eV": 0.597, "15 eV": 2.48, "20 eV": 6.79, "30 eV": 12.7, "50 eV": 17.4, "70 eV": 18.2, "100 eV": 17.4, "200 eV": 13.4, "500 eV": 7.67, "1000 eV": 4.6}, "its_peak": {"eV": 70, "Å²": 18.2}, "BEB_rate_coefficient_for_Maxwellian_electrons_m³_per_s": {"kT = 2 eV": {"value": 4.2e-16, "with_the_methods'_highest_and_lowest_ionisation_energies": [4.2e-16, 4.8e-16]}, "kT = 3 eV": {"value": 3.6e-15, "with_the_methods'_highest_and_lowest_ionisation_energies": [3.5e-15, 3.8e-15]}, "kT = 5 eV": {"value": 2.4e-14, "with_the_methods'_highest_and_lowest_ionisation_energies": [2.4e-14, 2.5e-14]}, "kT = 10 eV": {"value": 1.3e-13, "with_the_methods'_highest_and_lowest_ionisation_energies": [1.3e-13, 1.3e-13]}}, "on_G₀W₀'s_levels": {"G₀W₀_levels_[binding_eV,kinetic_eV,electrons,make-up]": [[9.4, 22.9, 2, "34% Sb 5p, 25% C 2p"], [11.3, 24.4, 4, "80% Cl 3p"], [11.6, 24.1, 2, "94% Cl 3p"], [12.1, 23.5, 2, "66% Cl 3p"], [12.4, 24.4, 2, "52% Cl 3p, 21% C 2p"], [12.8, 29.5, 4, "52% C 2p, 22% H 1s"], [13.4, 21.7, 2, "67% Cl 3p"], [14.1, 26.5, 2, "56% C 2p, 35% H 1s"], [14.6, 27.6, 2, "67% C 2p, 23% H 1s"], [15.3, 23.0, 2, "52% C 2p, 23% H 1s"], [15.9, 25.4, 2, "65% C 2p, 24% H 1s"], [17.6, 20.7, 2, "30% Sb 5s, 24% C 2p"], [19.9, 27.5, 2, "26% C 2s, 25% C 2p"], [22.7, 35.8, 2, "49% C 2s, 33% H 1s"], [24.6, 15.7, 2, "86% Cl 3s"], [24.9, 30.3, 2, "47% C 2s, 25% Cl 3s"], [25.4, 16.1, 2, "61% Cl 3s"], [279.9, 435.5, 6, "99% C 1s", "DFT's"]], "BEB_cross_section_Å²": {"10 eV": 0.108, "12 eV": 0.695, "15 eV": 3.28, "20 eV": 8.21, "30 eV": 14.8, "50 eV": 19.7, "70 eV": 20.3, "100 eV": 19.3, "200 eV": 14.7, "500 eV": 8.38, "1000 eV": 5.01}, "its_peak": {"eV": 66, "Å²": 20.3}, "BEB_rate_coefficient_for_Maxwellian_electrons_m³_per_s": {"kT = 2 eV": 5.1e-16, "kT = 3 eV": 4.3e-15, "kT = 5 eV": 2.9e-14, "kT = 10 eV": 1.5e-13}, "agreement": "Its first level, at 9.41 eV, is 2% above ωB97M-V's vertical ionisation energy. Its peak is 12% above that on Hartree–Fock's levels, and its rate at kT = 3 eV is 22% above theirs."}, "in_ωB97M-V": {"dipole_moment_D": 3.21, "mean_polarisability_Å³": 16.0}, "atoms_in_ωB97X-D3(BJ)_Å": "Sb 0.000 0.000 0.000; C -0.320 -2.510 1.787; C -1.008 -1.780 0.638; C -1.195 -2.661 -0.601; H 0.682 -2.856 1.488; H -0.207 -1.866 2.671; H -0.910 -3.395 2.080; H -1.991 -1.401 0.973; H -0.223 -3.017 -0.979; H -1.704 -2.129 -1.423; H -1.802 -3.548 -0.358; Cl 0.317 0.895 2.136; Cl 2.092 -1.017 -0.250", "run_times": ["ωB97X-D3(BJ) relaxations of a neutral species, with its vibrations, and its single points in four functionals and with spin–orbit coupling, and its ions at that structure, its Hartree–Fock orbitals and its dipole in small fields, in PySCF (13 atoms): 667 s on 8 vCPUs (AMD EPYC).", "ωB97X-D3(BJ) single points of a neutral and its cation, with the neutral's Hartree–Fock orbitals and G0W0 levels, in PySCF (13 atoms): 117 s on 8 vCPUs (Intel Xeon)."]}